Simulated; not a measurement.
{"material": "amorphous Hf₀.₈Mg₀.₂O₁.₁N₀.₄₇ on Si", "family": "amorphous insulators on silicon, germanium and other cubic channels", "design": {"channel": "Si", "host": "Hf", "guest": "Mg", "share": 0.2, "nitrogen": 0.3}, "what": "one periodic stack of amorphous Hf₀.₈Mg₀.₂O₁.₁N₀.₄₇ and Si(001), with two interfaces", "formula": "Hf37Mg9N26O60Si88", "method": "A stack is periodic, with two abrupt interfaces on Si(001), and has no native oxide, interlayer, hydrogen or fixed charge. The insulator has just enough extra anions to take the electrons of the faces' cut bonds. The insulator was melted and quenched between the faces by the learned potential PET-MAD, with every mass set to 25 u, under restraints that keep the channel whole, its back bonds free of anions, the anions apart and the film unpolarised. Then r²SCAN relaxed it for up to about eight steps at one k-point, with the channel's inner planes held, and lined up the two sides by the potentials at their atoms. The insulator's edges are medians over 6 cells of the glass alone, which PET-MAD quenched and r²SCAN relaxed. They are from PBE0 with 1/ε∞ of exact exchange, in one snapshot of PET-MAD's zero-point and 300 K vibrations. The channel's edges are HSE06's at r²SCAN's lattice, with the valence edge raised as spin–orbit coupling raises r²SCAN's. The code is our DFT code, but for the channel's lattice and spin–orbit shift and the glass's ε∞, which are VASP's.", "check_against_measurements": {"summary": "This method failed its check, against internal photoemission from one group on 12 channels and photoemission from seven groups on silicon. Between channels, a change in the insulator's conduction edge over the channel's valence edge was 0.68 eV off (root mean square), where 0.5 was allowed and predicting no change gives 0.70. A change of insulator was 0.69 eV off for electrons, against 0.64, and 0.87 for holes, against 0.92. Without silica, both were about twice as far off as predicting no change. Against internal photoemission, the conduction edges of insulators other than silica lay 0.5 eV too low on silicon, on average, and 0.5 eV too high on germanium. Barriers for holes were 0.7 eV too high on average, and Al₂O₃'s and HfO₂'s on silicon 0.9 to 2.3 eV too high. Nine of the alloy channels weren't compared, SiGe among them. The channel's gap, which the barrier for electrons subtracts, is unchecked, as are the density, the permittivity and the bonds.", "properties": {}}, "caveats": ["The potential feels no long-range field, and it sets where the ions near the interface end up, and so the interface's dipole. Melting eight pairs again in r²SCAN moved their mean barriers by up to 0.7 eV, and the standard errors leave that out.", "A stack has a gap if r²SCAN gives it over 0.3 eV at its one k-point. The others are averaged in, and the mean is unsound if they are the majority.", "By our own rule, a cell is partly crystallised if its cations' strongest Bragg peak is over half a perfect crystal's. Glassy ones have 0.15 to 0.4 of it, and some lie between.", "The hybrid's gaps of these glasses can miss those of real films by about 2 eV either way. Silica's is 9.9 eV against a measured 8.9 (Afanas'ev and Stesmans, 2000)."], "against_photoemission": "This very pair wasn't compared. In the check's HfO₂ on Si, the insulator's conduction edge over the channel's valence edge is 0.65 eV below the median of 3 series of measurements (whose values span 0.1 eV), and the barrier for holes is 1.12 eV above the median of 6 series of measurements (whose values span 0.6 eV). In the check's Hf₀.₉Si₀.₁O₂ on Si, the insulator's conduction edge over the channel's valence edge is 0.25 eV below one group's measured value, and the barrier for holes is 0.63 eV above one group's measured value. Nitrogen moves the valence edge, and this design may miss by another amount.", "this_stack": {"electron_barrier_ev": 1.117, "hole_barrier_ev": 2.25, "r2scan_gap_at_one_k_point_ev": 0.65}, "mean_of_all_stacks": {"electron_barrier_ev": 1.216, "hole_barrier_ev": 2.153, "percent_with_a_gap": 80.0}, "partly_crystallised": false, "strongest_bragg_peak_of_the_cations": 0.314, "mean_atom_of_the_channel_faces": {"bonds_to_insulator_anions": 2.0, "bonds_to_insulator_cations": 0.188, "bonds_along_the_face": 0.0, "share_with_under_four_bonds": 0.0}, "largest_force_left_ev_angstrom": 0.048, "quench_ps": 13.8, "structure_from_learned_potential": {"lattice_angstrom": [[10.88, 0.0, 0.0], [0.0, 10.88, 0.0], [0.0, 0.0, 30.704]], "sites_fractional": [["Si", 0.9895, 0.9705, 0.4392], ["Si", 0.2852, 0.2789, 0.4412], ["Si", 0.0233, 0.5116, 0.4382], ["Si", 0.2365, 0.7139, 0.4464], ["Si", 0.5198, 0.0064, 0.4492], ["Si", 0.729, 0.2189, 0.4413], ["Si", 0.4847, 0.482, 0.451], ["Si", 0.7838, 0.7708, 0.45], ["Si", 0.1344, 0.3725, 0.3944], ["Si", 0.3801, 0.1173, 0.4028], ["Si", 0.1272, 0.8545, 0.3985], ["Si", 0.3852, 0.6208, 0.4014], ["Si", 0.6181, 0.3699, 0.4023], ["Si", 0.8764, 0.1164, 0.398], ["Si", 0.6293, 0.8666, 0.4041], ["Si", 0.8726, 0.6246, 0.4014], ["Si", 0.999, 0.2475, 0.3545], ["Si", 0.2479, 0.9957, 0.3572], ["Si", 0.9968, 0.7435, 0.3536], ["Si", 0.2576, 0.5045, 0.3537], ["Si", 0.498, 0.2467, 0.3555], ["Si", 0.7461, 0.9954, 0.3552], ["Si", 0.5022, 0.75, 0.3566], ["Si", 0.7457, 0.4965, 0.3573], ["Si", 0.125, 0.125, 0.31], ["Si", 0.375, 0.375, 0.31], ["Si", 0.125, 0.625, 0.31], ["Si", 0.375, 0.875, 0.31], ["Si", 0.625, 0.125, 0.31], ["Si", 0.875, 0.375, 0.31], ["Si", 0.625, 0.625, 0.31], ["Si", 0.875, 0.875, 0.31], ["Si", 0.0, 0.0, 0.2658], ["Si", 0.25, 0.25, 0.2658], ["Si", 0.0, 0.5, 0.2658], ["Si", 0.25, 0.75, 0.2658], ["Si", 0.5, 0.0, 0.2658], ["Si", 0.75, 0.25, 0.2658], ["Si", 0.5, 0.5, 0.2658], ["Si", 0.75, 0.75, 0.2658], ["Si", 0.125, 0.375, 0.2215], ["Si", 0.375, 0.125, 0.2215], ["Si", 0.125, 0.875, 0.2215], ["Si", 0.375, 0.625, 0.2215], ["Si", 0.625, 0.375, 0.2215], ["Si", 0.875, 0.125, 0.2215], ["Si", 0.625, 0.875, 0.2215], ["Si", 0.875, 0.625, 0.2215], ["Si", 0.0, 0.25, 0.1772], ["Si", 0.25, 0.0, 0.1772], ["Si", 0.0, 0.75, 0.1772], ["Si", 0.25, 0.5, 0.1772], ["Si", 0.5, 0.25, 0.1772], ["Si", 0.75, 0.0, 0.1772], ["Si", 0.5, 0.75, 0.1772], ["Si", 0.75, 0.5, 0.1772], ["Si", 0.125, 0.125, 0.1329], ["Si", 0.375, 0.375, 0.1329], ["Si", 0.125, 0.625, 0.1329], ["Si", 0.375, 0.875, 0.1329], ["Si", 0.625, 0.125, 0.1329], ["Si", 0.875, 0.375, 0.1329], ["Si", 0.625, 0.625, 0.1329], ["Si", 0.875, 0.875, 0.1329], ["Si", 0.999, 0.9978, 0.0903], ["Si", 0.2442, 0.2574, 0.0889], ["Si", 0.9939, 0.5043, 0.0855], ["Si", 0.2579, 0.7457, 0.0887], ["Si", 0.4947, 0.0018, 0.089], ["Si", 0.744, 0.2624, 0.0876], ["Si", 0.5021, 0.5002, 0.0861], ["Si", 0.7537, 0.7501, 0.0854], ["Si", 0.1086, 0.3673, 0.0421], ["Si", 0.3733, 0.1361, 0.0467], ["Si", 0.1365, 0.8788, 0.0486], ["Si", 0.3774, 0.6209, 0.0403], ["Si", 0.6293, 0.3926, 0.0367], ["Si", 0.8705, 0.1271, 0.0502], ["Si", 0.6187, 0.877, 0.0447], ["Si", 0.8815, 0.633, 0.0349], ["Si", 0.0006, 0.2161, 0.999], ["Si", 0.2282, 0.0307, 0.0052], ["Si", 0.0467, 0.7488, 0.9978], ["Si", 0.2279, 0.4972, 0.9993], ["Si", 0.5108, 0.2394, 0.0007], ["Si", 0.7206, 0.0344, 0.0071], ["Si", 0.5278, 0.7423, 0.9942], ["Si", 0.7329, 0.5414, 0.9852], ["N", 0.1373, 0.5966, 0.4661], ["O", 0.6715, 0.0597, 0.8495], ["Mg", 0.179, 0.6752, 0.5356], ["Hf", 0.8353, 0.0129, 0.6841], ["O", 0.1255, 0.5776, 0.7553], ["O", 0.7501, 0.7195, 0.5], ["O", 0.2611, 0.2299, 0.5903], ["O", 0.0217, 0.7444, 0.5599], ["Hf", 0.7125, 0.2193, 0.8155], ["O", 0.1575, 0.6347, 0.836], ["O", 0.4852, 0.8592, 0.8575], ["O", 0.2363, 0.9518, 0.6416], ["Hf", 0.5934, 0.7411, 0.8999], ["O", 0.7789, 0.0061, 0.9599], ["Hf", 0.9895, 0.6603, 0.8001], ["O", 0.089, 0.0429, 0.4689], ["O", 0.2695, 0.76, 0.5846], ["O", 0.9683, 0.834, 0.8159], ["Mg", 0.3752, 0.7852, 0.6362], ["O", 0.1155, 0.1231, 0.8032], ["O", 0.1452, 0.9649, 0.7291], ["O", 0.0725, 0.3627, 0.8178], ["O", 0.5484, 0.7475, 0.5541], ["N", 0.9777, 0.9722, 0.6407], ["O", 0.8555, 0.6639, 0.752], ["Hf", 0.6441, 0.8368, 0.6129], ["N", 0.291, 0.4651, 0.9495], ["Hf", 0.123, 0.8872, 0.5949], ["O", 0.9197, 0.2601, 0.9588], ["O", 0.2577, 0.3456, 0.757], ["O", 0.024, 0.238, 0.551], ["Hf", 0.1149, 0.0812, 0.676], ["O", 0.026, 0.2064, 0.632], ["N", 0.4547, 0.7949, 0.9476], ["N", 0.2956, 0.7701, 0.4932], ["O", 0.5285, 0.8605, 0.748], ["N", 0.5144, 0.3301, 0.6745], ["O", 0.7826, 0.4818, 0.9392], ["Hf", 0.9537, 0.5966, 0.5962], ["Hf", 0.2667, 0.0734, 0.8379], ["N", 0.7495, 0.9781, 0.5652], ["Hf", 0.3229, 0.9551, 0.7282], ["N", 0.0073, 0.9853, 0.5512], ["O", 0.066, 0.6485, 0.6462], ["Hf", 0.011, 0.2067, 0.8502], ["O", 0.6268, 0.3612, 0.8472], ["Mg", 0.4004, 0.9564, 0.9121], ["N", 0.9428, 0.0282, 0.8906], ["Hf", 0.6508, 0.5963, 0.5452], ["O", 0.8779, 0.1136, 0.8085], ["Hf", 0.7141, 0.799, 0.7356], ["Mg", 0.8242, 0.1526, 0.9233], ["O", 0.1525, 0.6419, 0.9808], ["Hf", 0.5544, 0.9693, 0.8047], ["O", 0.5376, 0.697, 0.6377], ["Hf", 0.3339, 0.3206, 0.697], ["O", 0.8271, 0.5157, 0.5486], ["O", 0.3991, 0.1292, 0.8794], ["Hf", 0.393, 0.8536, 0.5382], ["Hf", 0.1787, 0.432, 0.5005], ["O", 0.2067, 0.2451, 0.4874], ["O", 0.942, 0.4169, 0.7255], ["Hf", 0.8757, 0.345, 0.532], ["N", 0.314, 0.1292, 0.6857], ["Hf", 0.3198, 0.2876, 0.9083], ["Mg", 0.489, 0.4918, 0.8449], ["Hf", 0.4313, 0.6818, 0.7422], ["O", 0.4935, 0.9796, 0.5014], ["Hf", 0.8332, 0.9424, 0.8408], ["O", 0.3117, 0.8055, 0.7789], ["O", 0.3361, 0.39, 0.8545], ["Hf", 0.636, 0.2931, 0.6219], ["Hf", 0.2277, 0.4687, 0.8056], ["N", 0.9853, 0.1631, 0.7151], ["Hf", 0.1294, 0.3509, 0.6048], ["O", 0.6281, 0.1105, 0.4605], ["O", 0.9924, 0.4158, 0.4808], ["N", 0.8881, 0.8805, 0.469], ["N", 0.105, 0.1078, 0.9831], ["O", 0.8582, 0.9307, 0.7406], ["Hf", 0.1756, 0.5669, 0.6911], ["N", 0.1313, 0.4985, 0.5604], ["O", 0.7174, 0.3433, 0.7634], ["Hf", 0.1421, 0.1028, 0.5252], ["O", 0.7034, 0.8563, 0.8009], ["O", 0.4461, 0.2615, 0.9541], ["Hf", 0.3215, 0.6511, 0.9424], ["N", 0.7067, 0.8789, 0.6732], ["N", 0.178, 0.3927, 0.6679], ["N", 0.6141, 0.6194, 0.7262], ["O", 0.6281, 0.5877, 0.8688], ["O", 0.8826, 0.5554, 0.8367], ["O", 0.9498, 0.4236, 0.6201], ["Hf", 0.909, 0.0972, 0.5909], ["Hf", 0.662, 0.1285, 0.5363], ["Mg", 0.0015, 0.024, 0.765], ["O", 0.6131, 0.1234, 0.77], ["O", 0.279, 0.9763, 0.9585], ["N", 0.2651, 0.997, 0.5585], ["O", 0.4743, 0.9284, 0.6079], ["Hf", 0.9072, 0.3051, 0.6744], ["O", 0.3861, 0.6423, 0.8828], ["Hf", 0.7686, 0.4628, 0.8753], ["O", 0.563, 0.5283, 0.4942], ["Mg", 0.6312, 0.2332, 0.7184], ["O", 0.6054, 0.4723, 0.5987], ["N", 0.7641, 0.2557, 0.4931], ["Mg", 0.0671, 0.2968, 0.755], ["Hf", 0.8675, 0.8487, 0.5363], ["N", 0.7745, 0.2368, 0.5766], ["O", 0.7537, 0.8271, 0.8892], ["O", 0.5317, 0.1738, 0.5849], ["N", 0.3689, 0.5507, 0.695], ["Hf", 0.2974, 0.7615, 0.8397], ["O", 0.84, 0.2816, 0.8693], ["O", 0.0247, 0.8337, 0.954], ["Hf", 0.1116, 0.013, 0.9214], ["N", 0.755, 0.1861, 0.6668], ["O", 0.3791, 0.0367, 0.7868], ["O", 0.3902, 0.5759, 0.7967], ["Hf", 0.7727, 0.4994, 0.7354], ["O", 0.3394, 0.7936, 0.6973], ["Mg", 0.8671, 0.8806, 0.9329], ["Hf", 0.5504, 0.5324, 0.667], ["N", 0.164, 0.1811, 0.8905], ["O", 0.6185, 0.1371, 0.992], ["N", 0.6399, 0.6595, 0.967], ["O", 0.789, 0.7197, 0.5884], ["N", 0.3577, 0.4009, 0.4678], ["N", 0.2306, 0.9159, 0.872], ["Hf", 0.3604, 0.0835, 0.6119], ["O", 0.7408, 0.4458, 0.6744]]}, "structure_after_r2scan": {"lattice_angstrom": [[10.88, 0.0, 0.0], [0.0, 10.88, 0.0], [0.0, 0.0, 30.704]], "sites_fractional": [["Si", 0.9935, 0.9727, 0.4402], ["Si", 0.2807, 0.2818, 0.4407], ["Si", 0.0254, 0.514, 0.4375], ["Si", 0.2385, 0.7156, 0.4465], ["Si", 0.5175, 0.0103, 0.4484], ["Si", 0.7286, 0.2199, 0.4404], ["Si", 0.4849, 0.4813, 0.4512], ["Si", 0.7838, 0.7759, 0.4496], ["Si", 0.1335, 0.3754, 0.3934], ["Si", 0.3765, 0.1195, 0.4026], ["Si", 0.1277, 0.8552, 0.399], ["Si", 0.3869, 0.6222, 0.402], ["Si", 0.6178, 0.3701, 0.4021], ["Si", 0.8794, 0.1181, 0.3989], ["Si", 0.6285, 0.8692, 0.4041], ["Si", 0.8725, 0.6267, 0.4016], ["Si", 0.9992, 0.2481, 0.354], ["Si", 0.2472, 0.9953, 0.3567], ["Si", 0.9976, 0.7449, 0.3536], ["Si", 0.2591, 0.5062, 0.3534], ["Si", 0.4977, 0.2469, 0.3552], ["Si", 0.7481, 0.9973, 0.3554], ["Si", 0.5027, 0.7505, 0.3563], ["Si", 0.7462, 0.4972, 0.357], ["Si", 0.125, 0.125, 0.31], ["Si", 0.375, 0.375, 0.31], ["Si", 0.125, 0.625, 0.31], ["Si", 0.375, 0.875, 0.31], ["Si", 0.625, 0.125, 0.31], ["Si", 0.875, 0.375, 0.31], ["Si", 0.625, 0.625, 0.31], ["Si", 0.875, 0.875, 0.31], ["Si", 0.0, 0.0, 0.2658], ["Si", 0.25, 0.25, 0.2658], ["Si", 0.0, 0.5, 0.2658], ["Si", 0.25, 0.75, 0.2658], ["Si", 0.5, 0.0, 0.2658], ["Si", 0.75, 0.25, 0.2658], ["Si", 0.5, 0.5, 0.2658], ["Si", 0.75, 0.75, 0.2658], ["Si", 0.125, 0.375, 0.2215], ["Si", 0.375, 0.125, 0.2215], ["Si", 0.125, 0.875, 0.2215], ["Si", 0.375, 0.625, 0.2215], ["Si", 0.625, 0.375, 0.2215], ["Si", 0.875, 0.125, 0.2215], ["Si", 0.625, 0.875, 0.2215], ["Si", 0.875, 0.625, 0.2215], ["Si", 0.0, 0.25, 0.1772], ["Si", 0.25, 0.0, 0.1772], ["Si", 0.0, 0.75, 0.1772], ["Si", 0.25, 0.5, 0.1772], ["Si", 0.5, 0.25, 0.1772], ["Si", 0.75, 0.0, 0.1772], ["Si", 0.5, 0.75, 0.1772], ["Si", 0.75, 0.5, 0.1772], ["Si", 0.125, 0.125, 0.1329], ["Si", 0.375, 0.375, 0.1329], ["Si", 0.125, 0.625, 0.1329], ["Si", 0.375, 0.875, 0.1329], ["Si", 0.625, 0.125, 0.1329], ["Si", 0.875, 0.375, 0.1329], ["Si", 0.625, 0.625, 0.1329], ["Si", 0.875, 0.875, 0.1329], ["Si", 0.9972, 0.9994, 0.0904], ["Si", 0.2441, 0.2566, 0.0886], ["Si", 0.993, 0.5049, 0.0855], ["Si", 0.2559, 0.7474, 0.0887], ["Si", 0.4942, 0.0022, 0.0893], ["Si", 0.7429, 0.2629, 0.0873], ["Si", 0.5025, 0.5002, 0.0856], ["Si", 0.753, 0.7503, 0.0855], ["Si", 0.1067, 0.3668, 0.042], ["Si", 0.3721, 0.1337, 0.0462], ["Si", 0.1328, 0.8795, 0.0485], ["Si", 0.3764, 0.6235, 0.0403], ["Si", 0.6287, 0.393, 0.035], ["Si", 0.8684, 0.1273, 0.0496], ["Si", 0.6172, 0.8766, 0.0449], ["Si", 0.8789, 0.6331, 0.0341], ["Si", 0.998, 0.2173, 0.9984], ["Si", 0.2253, 0.0287, 0.0048], ["Si", 0.0423, 0.7498, 0.998], ["Si", 0.2275, 0.4984, 0.0006], ["Si", 0.5088, 0.2385, 0.0004], ["Si", 0.7176, 0.0338, 0.0069], ["Si", 0.5266, 0.7449, 0.9934], ["Si", 0.7323, 0.5437, 0.9828], ["N", 0.1394, 0.5975, 0.4656], ["O", 0.6594, 0.0591, 0.8478], ["Mg", 0.1786, 0.6809, 0.5357], ["Hf", 0.834, 0.0224, 0.6842], ["O", 0.1241, 0.5927, 0.7521], ["O", 0.7468, 0.7256, 0.4992], ["O", 0.2498, 0.2376, 0.5772], ["O", 0.0228, 0.7525, 0.5586], ["Hf", 0.7025, 0.2214, 0.8158], ["O", 0.1479, 0.6384, 0.8344], ["O", 0.4765, 0.8588, 0.8552], ["O", 0.2426, 0.9497, 0.6477], ["Hf", 0.5865, 0.7445, 0.8988], ["O", 0.7752, 0.0015, 0.9599], ["Hf", 0.9843, 0.6656, 0.7962], ["O", 0.0933, 0.0384, 0.4714], ["O", 0.2712, 0.762, 0.5858], ["O", 0.9591, 0.8357, 0.8151], ["Mg", 0.3751, 0.7997, 0.637], ["O", 0.1064, 0.1317, 0.8037], ["O", 0.1429, 0.9772, 0.7312], ["O", 0.0664, 0.3692, 0.8199], ["O", 0.5459, 0.7525, 0.5558], ["N", 0.9789, 0.9832, 0.6416], ["O", 0.8603, 0.6785, 0.7462], ["Hf", 0.6415, 0.845, 0.6123], ["N", 0.2875, 0.4674, 0.9497], ["Hf", 0.1221, 0.8872, 0.5987], ["O", 0.9193, 0.2598, 0.957], ["O", 0.2456, 0.3532, 0.7558], ["O", 0.0134, 0.2411, 0.5505], ["Hf", 0.1146, 0.0901, 0.6761], ["O", 0.0256, 0.2195, 0.633], ["N", 0.4523, 0.7987, 0.9473], ["N", 0.2963, 0.7725, 0.4936], ["O", 0.5125, 0.8635, 0.7432], ["N", 0.518, 0.3376, 0.6739], ["O", 0.7827, 0.4897, 0.9355], ["Hf", 0.9579, 0.6027, 0.5949], ["Hf", 0.2586, 0.0782, 0.8377], ["N", 0.7475, 0.988, 0.5643], ["Hf", 0.3119, 0.9278, 0.7303], ["N", 0.0059, 0.9913, 0.5542], ["O", 0.0674, 0.6775, 0.6437], ["Hf", 0.0022, 0.2108, 0.8513], ["O", 0.6162, 0.363, 0.848], ["Mg", 0.3943, 0.9589, 0.9116], ["N", 0.9352, 0.0296, 0.8897], ["Hf", 0.6531, 0.6051, 0.5441], ["O", 0.8687, 0.1185, 0.8087], ["Hf", 0.7122, 0.8042, 0.7335], ["Mg", 0.8166, 0.152, 0.9246], ["O", 0.1482, 0.6425, 0.9813], ["Hf", 0.5447, 0.9729, 0.802], ["O", 0.536, 0.7077, 0.6414], ["Hf", 0.332, 0.3467, 0.6954], ["O", 0.8282, 0.5234, 0.5484], ["O", 0.3922, 0.1324, 0.8783], ["Hf", 0.39, 0.8578, 0.5389], ["Hf", 0.1764, 0.4335, 0.5016], ["O", 0.1961, 0.2485, 0.4851], ["O", 0.9415, 0.42, 0.7295], ["Hf", 0.8728, 0.3515, 0.5307], ["N", 0.2896, 0.1739, 0.669], ["Hf", 0.3104, 0.2899, 0.9095], ["Mg", 0.4787, 0.4914, 0.8472], ["Hf", 0.4346, 0.6702, 0.7443], ["O", 0.4865, 0.9838, 0.5003], ["Hf", 0.8244, 0.9463, 0.8391], ["O", 0.301, 0.7988, 0.7778], ["O", 0.3252, 0.3911, 0.8551], ["Hf", 0.6314, 0.3, 0.6199], ["Hf", 0.2195, 0.4715, 0.806], ["N", 0.9828, 0.171, 0.7152], ["Hf", 0.1325, 0.3586, 0.6061], ["O", 0.6268, 0.1131, 0.4598], ["O", 0.9919, 0.4195, 0.48], ["N", 0.8874, 0.8849, 0.4686], ["N", 0.1037, 0.109, 0.9831], ["O", 0.8515, 0.9418, 0.7412], ["Hf", 0.1846, 0.6043, 0.6893], ["N", 0.1212, 0.5047, 0.5602], ["O", 0.7138, 0.3441, 0.7649], ["Hf", 0.1413, 0.1093, 0.5276], ["O", 0.6921, 0.861, 0.7977], ["O", 0.4405, 0.2598, 0.9541], ["Hf", 0.3158, 0.6546, 0.9439], ["N", 0.71, 0.8859, 0.6723], ["N", 0.1926, 0.4326, 0.6622], ["N", 0.6178, 0.6242, 0.7299], ["O", 0.6183, 0.5903, 0.8685], ["O", 0.8608, 0.5511, 0.8245], ["O", 0.952, 0.4366, 0.6232], ["Hf", 0.9056, 0.1078, 0.5911], ["Hf", 0.6589, 0.1355, 0.535], ["Mg", 0.9943, 0.0348, 0.7646], ["O", 0.602, 0.128, 0.7688], ["O", 0.2711, 0.9713, 0.9577], ["N", 0.259, 0.9965, 0.5617], ["O", 0.4748, 0.9417, 0.6089], ["Hf", 0.9038, 0.3171, 0.6758], ["O", 0.3735, 0.6464, 0.8836], ["Hf", 0.7601, 0.467, 0.8718], ["O", 0.5624, 0.5303, 0.4945], ["Mg", 0.6304, 0.2422, 0.7177], ["O", 0.6101, 0.4822, 0.6002], ["N", 0.7627, 0.2599, 0.4919], ["Mg", 0.0621, 0.2983, 0.7572], ["Hf", 0.8688, 0.8577, 0.5365], ["N", 0.7687, 0.2453, 0.5753], ["O", 0.7464, 0.8288, 0.887], ["O", 0.5247, 0.185, 0.5825], ["N", 0.3838, 0.5453, 0.6989], ["Hf", 0.289, 0.7641, 0.8404], ["O", 0.8306, 0.2867, 0.8685], ["O", 0.0192, 0.8305, 0.953], ["Hf", 0.1038, 0.0142, 0.9219], ["N", 0.7552, 0.1951, 0.6656], ["O", 0.3654, 0.0318, 0.7853], ["O", 0.3872, 0.5753, 0.7987], ["Hf", 0.7768, 0.5057, 0.7411], ["O", 0.3072, 0.764, 0.6969], ["Mg", 0.861, 0.877, 0.9314], ["Hf", 0.5609, 0.5372, 0.6684], ["N", 0.1566, 0.1818, 0.8904], ["O", 0.618, 0.1377, 0.9901], ["N", 0.6364, 0.6608, 0.9658], ["O", 0.7877, 0.7308, 0.5868], ["N", 0.3572, 0.3999, 0.4676], ["N", 0.223, 0.9192, 0.8708], ["Hf", 0.3557, 0.1007, 0.6089], ["O", 0.7455, 0.4569, 0.6795]]}, "definitions": "The barrier for holes is the channel's valence edge less the insulator's, and that for electrons is the insulator's conduction edge less the channel's. By our own rule, the glass's valence edge passes over one filled level for every 20 anions, which in oxides usually puts it 0.2 to 0.7 eV under the highest, and with nitrogen can put it further. Its conduction edge passes over up to as many empty levels that are spread over fewer than ten atoms.", "run_times": ["r²SCAN and HSE06 on the channel's crystal in our DFT code (8 atoms): 26 s on 16 vCPUs (Intel Xeon).", "melt, quench and vibrations of the glass with PET-MAD, 6 runs (103 atoms): 2,665 to 5,043 s each on 4 vCPUs (AMD EPYC).", "r²SCAN relaxation of the glass in our DFT code, 6 runs (103 atoms): 160 to 564 s each on 16 vCPUs (AMD EPYC, Intel Xeon).", "levels of the glass in our DFT code, once with HSE06 and twice with dielectric-dependent PBE0, 6 runs (103 atoms): 505 to 885 s each on 16 vCPUs (AMD EPYC, Intel Xeon).", "melt and quench of the insulator on the channel with PET-MAD, 10 runs (220 atoms): 639 to 3,434 s each on 16 vCPUs (AMD EPYC, Intel Xeon).", "r²SCAN relaxation of the stack in our DFT code, 10 runs (220 atoms): 149 to 372 s each on 16 vCPUs (AMD EPYC, Intel Xeon)."]}